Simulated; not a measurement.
{"formula": "BaAgF6", "space_group": "R-3m", "property": "magnetic ground state among collinear orders", "method": {"name": "r²SCAN", "program": "dft", "known_error": "On oxides and halides that come out as metals without a U in our tests, it told rightly whether a magnet has a net moment or is an antiferromagnet in 25 of 44, and gave moments to 32 of 38 that have no magnetic order. Its competing phases and elements may have used any of our builds. Put on one zero, their energies agreed within 0.13 meV per atom in nine of ten, but about one magnetic run in fifty ended in another state."}, "notes": ["The moments are spins alone, and a site's is that within a sphere whose radius is about 0.4 of its atom's shortest bond.", "The polarisation is averaged over about 0.1 eV.", "Without a U, r²SCAN can turn an insulating oxide or halide with moments into a metal.", "r²SCAN can give a metal moments that are too large, or that the real one lacks, and can choose the wrong order."], "caution": "Some of these results are doubtful; see the notes after them.", "values": {"magnetic_order": "ferromagnetic", "kind_of_order_is_decided_in_this_method": false, "net_moment_μB_per_formula_unit": 1.0, "magnetisation_T": 0.095, "site_moments_μB": {"Ag": 0.46, "F": 0.08}, "spin_polarisation_at_fermi_level_percent": 100, "whole_band_gap_of_the_insulating_spin_eV": 2.01, "list_of_orders": [{"order": "parallel spins", "energy_meV_per_magnetic_atom": 0}, {"order": "spins opposed in none of the Ag–Ag pairs at 5.26 Å and all at 5.94 Å", "energy_meV_per_magnetic_atom": 1.5}, {"order": "spins opposed in 1/3 of the Ag–Ag pairs at 5.26 Å and 1/6 at 5.94 Å", "energy_meV_per_magnetic_atom": 17.6}, {"order": "spins opposed in 2/3 of the Ag–Ag pairs at 5.26 Å and 1/3 at 5.94 Å", "energy_meV_per_magnetic_atom": 44}]}, "structure": {"cell": {"a": 5.261, "c": 15.301}, "sites": [["Ag", "3a", 0, 0, 0], ["Ba", "3b", 0, 0, 0.5], ["F", "18h", 0.1634, 0.8366, 0.7459]], "relaxed_in": "r²SCAN", "starting_structure": "a calculated one from the Alexandria database"}, "ground_state": {"method": "r²SCAN", "program": "dft", "energy_above_hull_meV_per_atom": 88}, "notes_on_the_results": {"notes": ["By their coarse meshes of k-points, the list's energies can be several meV off.", "The crystal lies 88 meV per atom above another structure of this formula, one from our own calculations in space group C2/m.", "The magnetic order is undecided, since the lowest states are too close to rank with confidence. One of them has opposed spins and no net moment, and the values are for another.", "This is the lowest state found from eight collinear starts. The list's distances and energies, per Ag, are from rougher runs with fewer k-points, on the structure relaxed from parallel spins. With the full k-points, and relaxed only where that promised a gain, the best other state lies 2.1 meV per Ag higher. The list leaves out further states, from +45 up.", "The Ag ions lie on a symmetry axis and, by a rough count from the net moment, may have their d level partly filled. Uniform strains that split it led to no clearly lower state, but no run started from a Jahn–Teller distortion that alternates from ion to ion. So r²SCAN could have missed a gap that needs such a distortion, or an order of the orbitals or charges.", "It is a half-metal, with its gap in the minority spin."]}}